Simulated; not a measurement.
{"formula": "Ca2LaPt2", "space_group": "P2_1/m", "property": "plasma frequency and Fermi velocity", "method": {"name": "r²SCAN", "program": "The DFT code and BoltzTraP2 26.3.1", "known_error": "In our tests on 28 metals, its plasma frequencies missed the measured ones by 13% in the median and were mostly too high, most of all in the magnets Fe and FeSn, at 1.7 and 2.6 times the measured."}, "notes": ["BoltzTraP2 interpolated the bands from 4238 irreducible k-points. The sums over the Fermi surface are at 300 K, without spin–orbit coupling. The plasma frequency is Drude's, unscreened. All electrons are taken to have one mean free path λ, which isn't calculated. Correlations that make electrons heavier are left out."], "values": {"plasma_frequency_eV": 2.67, "rms_fermi_velocity_1e5_m_per_s": 3.99, "resistivity_times_mean_free_path_1e-16_ohm_m2": 29.3, "lowest_plasma_frequency_eV": 2.34, "highest_plasma_frequency_eV": 2.99, "resistivity_times_mean_free_path_along_best_axis_1e-16_ohm_m2": 24.2, "resistivity_times_mean_free_path_along_worst_axis_1e-16_ohm_m2": 35.5}, "structure": {"cell": {"a": 5.762, "b": 4.421, "c": 11.17, "beta": 101.51}, "sites": [["Ca", "2e", 0.0498, 0.25, 0.2853], ["Ca", "2e", 0.7123, 0.25, 0.9624], ["La", "2e", 0.4085, 0.25, 0.6282], ["Pt", "2e", 0.503, 0.25, 0.1879], ["Pt", "2e", 0.8558, 0.25, 0.5294]], "relaxed_in": "r²SCAN", "starting_structure": "a calculated one from the Alexandria database"}, "ground_state": {"method": "r²SCAN", "program": "dft", "energy_above_hull_meV_per_atom": 28, "magnetic_order": "none"}, "notes_on_the_results": {"notes": ["The plasma frequency is 2.99 eV along b, 2.63 at 17° from [10−1] and 2.34 at 19° from [101], with a root mean square of 2.67. On their own k-mesh, these sums have 0.48 states per eV and atom at the Fermi level.", "The resistivity times λ is 24.2 × 10⁻¹⁶ Ω m² along b, 30.5 at 14° from [10−1] and 35.5 at 22° from [101], with a harmonic mean of 29.3."]}, "run_times": {"this_property": ["r²SCAN single point with band energies, 13 runs (10 atoms, 168 k-points): from 14 s (bands at 88 k-points) to 41 s (bands at 1,059 k-points) on 16 vCPUs (AMD EPYC), summing to 5.8 min.", "BoltzTraP2, band interpolation and Boltzmann transport, 4 runs (10 atoms, 5 bands): from 3 s (88 irreducible k-points) to 10 s (1,549 irreducible k-points) on 4 vCPUs (Intel Xeon), summing to 19 s.", "BoltzTraP2, band interpolation and Boltzmann transport (10 atoms, 5 bands, 4,238 irreducible k-points): 38 s on 32 vCPUs (Intel Xeon).", "Together these used 1.9 vCPU-hours."]}}